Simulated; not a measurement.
{"formula": "RbIn(SO4)2", "space_group": "C2/m", "property": "band gap", "method": {"name": "HSE06, without phonons or spin–orbit coupling, but for the values that name the coupling", "program": "dft"}, "notes": ["Coordinates of k are in the reciprocal axes of the conventional cell."], "values": {"band_gap_eV": 6.02, "gap_type": "indirect", "valence_top_at": "zone-boundary point k = (1, 0, 0)", "conduction_bottom_at": "Γ", "least_direct_gap_eV": 6.14, "least_direct_gap_at": "Γ", "band_gap_with_spin_orbit_eV": 6.02}, "structure": {"cell": {"a": 8.33, "b": 5.329, "c": 8.357, "beta": 96.03}, "sites": [["Rb", "2a", 0, 0, 0], ["In", "2c", 0, 0, 0.5], ["S", "4i", 0.3781, 0, 0.699], ["O", "4i", 0.2544, 0, 0.5582], ["O", "4i", 0.3135, 0, 0.8531], ["O", "8j", 0.0178, 0.2734, 0.3136]], "relaxed_in": "r²SCAN", "starting_structure": "a calculated one from the Open Quantum Materials Database"}, "ground_state": {"method": "r²SCAN", "program": "dft", "energy_above_hull_meV_per_atom": 0, "band_gap_eV": 4.82, "magnetic_order": "none"}, "notes_on_the_results": {"notes": ["Spin–orbit coupling doesn't change the gap in r²SCAN on this structure, and so is taken not to change HSE06's."], "on_the_method": {"known_error": "In our tests on 19 crystals other than halides to which it gave over 6 eV, HSE06 missed the measured gap, mostly an edge of absorption, by 0.65 eV on average, and was usually too narrow."}}, "run_times": {"this_property": ["HSE06 single point with band energies (12 atoms, 30 k-points, bands at 5 k-points): 7 s on 16 vCPUs (AMD EPYC).", "r²SCAN+SOC single point with band energies (12 atoms, 50 k-points, with a search for the band edges over many further k-points): 8 s on 16 vCPUs (AMD EPYC).", "Together these used 4.0 vCPU-minutes.", "Of these, the runs added for a study of the band edges with spin–orbit coupling (methods run: r²SCAN+SOC) used 2.1 vCPU-minutes.", "A calculation may also rest on runs that weren't added for it."]}}